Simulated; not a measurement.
{"formula": "LaPd2P2", "space_group": "P4/nmm", "property": "optical response and colour of a metal", "method": {"name": "r²SCAN", "program": "dft", "known_error": "In our tests on 21 metals, its reflectance near 633 nm missed the measured one by 4 percentage points in the median, but by 19 to 28 in copper, TiN and AuAl₂, and in an earlier test by 38 in VN."}, "notes": ["The spectrum is that of independent particles, without local fields or spin–orbit coupling. The free electrons' damping isn't calculated, but taken as 0.1 eV. The transitions between bands are smeared by 0.1 eV, and their lifetimes, which would smooth peaks and dips, are left out.", "A reflectance is a flat surface's at normal incidence, and the colour is that of its mirror reflection in daylight. They and ε are means over polarisations. The film is free-standing and has that mean ε, and the sunlight is AM1.5G. The sphere is far smaller than the wavelength, and a value for a range is a mean over photon energy.", "r²SCAN misplaces the f levels of La, so the transitions from or to them are unreliable.", "The lowest plasmon is taken as the first energy at which ε₁ rises through zero with an ε₂ under 2, or under 5 if that zero is sharp. The strongest peak of energy loss can lie far higher. Over 8 eV ε₁ often grazes zero, so the plasmon can be many eV wide, and another zero could have counted. Its energy hasn't been tested against measurement."], "values": {"unscreened_plasma_energy_of_free_electrons_eV": 3.85, "least_unscreened_plasma_energy_over_polarisations_eV": 2.65, "polarisation_of_plasmon_and_onset": "across c", "lowest_plasmon_eV": 16.27, "interband_onset_eV": null, "reflectance_percent": {"450 nm": 42, "550 nm": 43, "633 nm": 40, "650 nm": 40}, "permittivity_at_633_nm": {"ε1": 3.2, "ε2": 11}, "interband_ε2": {"0.5 eV": 50, "0.75 eV": 43, "1 eV": 37, "1.25 eV": 20, "1.5 eV": 12, "2 eV": 11, "3 eV": 12, "5 eV": 6.9}, "colour_CIELAB": {"L*": 71, "a*": -2, "b*": 0, "C*": 2}, "sunlight_absorbed_by_an_opaque_piece_percent": 47, "daylight_through_a_10_nm_film_percent": 33, "width_of_hyperbolic_range_eV": 0.0, "absorption_of_a_small_sphere_in_water_um2_per_um3": {"400 to 700 nm": 17, "700 to 1350 nm": 8.2}, "mean_interband_ε2_from_800_to_2500_nm": 32}, "structure": {"origin_choice": 2, "cell": {"a": 4.343, "c": 9.556}, "sites": [["La", "2c", 0.25, 0.25, 0.2541], ["Pd", "2a", 0.75, 0.25, 0], ["Pd", "2c", 0.25, 0.25, 0.6126], ["P", "2b", 0.75, 0.25, 0.5], ["P", "2c", 0.25, 0.25, 0.8674]], "relaxed_in": "r²SCAN", "starting_structure": "a calculated one from the Alexandria database"}, "ground_state": {"method": "r²SCAN", "program": "dft", "energy_above_hull_meV_per_atom": 33, "magnetic_order": "none"}, "notes_on_the_results": {"notes": ["The free electrons' plasma energy is 3.85 eV (4.3 across c and 2.6 along c). The plasmon is given for light polarised across c, where the crystal conducts best. That polarisation's ε₁ first rises through zero at 1.78 eV, but with an ε₂ of 11 that is too damped to count as a plasmon. The lowest zero that is sharp, or has little loss, is the plasmon at 16.27 eV.", "Up to 8 eV, the mean ε₂ of the transitions between bands has a local peak of 52 at 0.6 eV. For light polarised across c, the ε₂ of the transitions between bands is already over 1 at 0.3 eV, the lowest energy that is looked at, so no onset is given. A clear window, in which it stays under 1 just above the plasmon, is looked for only where the plasmon lies under 5 eV.", "At 633 nm, depending on the polarisation, it reflects 38% across c and 45% along c, a contrast of 7 points.", "The absorption of a small sphere of it in water has no strong, clear peak between 0.5 and 5 eV, but rises to 54 μm² per μm³ by 5 eV. The sphere's plasmon needs ε₁ near −3.5 and a small ε₂.", "From 0.39 eV to 0.99 eV, ε₁ is negative for one polarisation and positive for another, and that is the widest of several such stretches. But to count as hyperbolic it has to be larger in size than ε₂ in both, and no such range is 0.05 eV wide. Within that stretch it comes nearest at 0.62 eV, where ε is −30 + 64i across c and 22 + 47i along c.", "The remaining notes are on the crystal's structure and ground state.", "Another structure of this formula, one from the Materials Project in space group I4/mmm, lies 16 meV per atom below the crystal."]}, "run_times": {"this_property": ["r²SCAN single point with independent-particle optics (10 atoms, 300 k-points, 75-point k-mesh for the optics, 156 bands, k·p interpolation between the k-points): 84 s on 4 vCPUs (AMD EPYC)."]}}